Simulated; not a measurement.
{"formula": "NbFe2Pt", "space_group": "P4/mmm", "property": "plasma frequency and Fermi velocity", "method": {"name": "r²SCAN", "program": "The DFT code and BoltzTraP2 26.3.1", "known_error": "In our tests on 28 metals, its plasma frequencies missed the measured ones by 13% in the median and were mostly too high, most of all in the magnets Fe and FeSn, at 1.7 and 2.6 times the measured."}, "notes": ["BoltzTraP2 interpolated the bands from 322 irreducible k-points. The sums over the Fermi surface are at 300 K, without spin–orbit coupling. The plasma frequency is Drude's, unscreened. All electrons are taken to have one mean free path λ, which isn't calculated. Correlations that make electrons heavier are left out.", "These are the figures of the magnetic order that is given, and can change much with that order.", "The remaining notes are on the crystal's structure and ground state.", "r²SCAN puts the magnetic metals Cr, Fe and Co too low in energy beside many of their compounds, so one that has been made can seem unstable, most of all where that element is among its competing phases.", "r²SCAN can give a metal moments that are too large, or that the real one lacks, and can choose the wrong order."], "values": {"plasma_frequency_eV": 4.25, "rms_fermi_velocity_1e5_m_per_s": 4.49, "resistivity_times_mean_free_path_1e-16_ohm_m2": 13.4, "lowest_plasma_frequency_eV": 4.25, "highest_plasma_frequency_eV": 4.26, "resistivity_times_mean_free_path_along_best_axis_1e-16_ohm_m2": 13.2, "resistivity_times_mean_free_path_along_worst_axis_1e-16_ohm_m2": 13.5, "spin_polarisation_of_current_percent": -63}, "structure": {"cell": {"a": 3.853, "c": 3.734}, "sites": [["Nb", "1a", 0, 0, 0], ["Fe", "2e", 0, 0.5, 0.5], ["Pt", "1c", 0.5, 0.5, 0]], "relaxed_in": "r²SCAN", "starting_structure": "a calculated one from the Alexandria database"}, "ground_state": {"method": "r²SCAN", "program": "dft", "energy_above_hull_meV_per_atom": 159, "magnetic_order": "ferrimagnetic"}, "notes_on_the_results": {"notes": ["The plasma frequency is 4.26 eV in the ab plane and 4.25 along c, with a root mean square of 4.25.", "The resistivity times λ is 13.5 × 10⁻¹⁶ Ω m² in the ab plane and 13.2 along c, with a harmonic mean of 13.4.", "The mean plasma frequency is 1.83 eV for the majority spin and 3.84 eV for the minority spin, which add in squares. In these sums the two spins have 0.02 and 0.46 states per eV and atom, with root-mean-square velocities of 9.62 and 4.13 × 10⁵ m/s. With one relaxation time, the current's spin polarisation is 63%, in favour of the minority spin."]}, "run_times": {"this_property": ["r²SCAN single point with band energies, 3 runs (4 atoms, 3,920 k-points, spin-polarised): from 7 s (bands at 322 k-points) to 18 s (bands at 135 k-points) on 16 vCPUs, summing to 40 s.", "BoltzTraP2, band interpolation and Boltzmann transport, 2 runs (4 atoms, 9 bands): 16 s (322 irreducible k-points) and 17 s (135 irreducible k-points) on 4 vCPUs (AMD EPYC).", "Together these used 13 vCPU-minutes."]}}